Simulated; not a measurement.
{"formula": "SrCaSn", "space_group": "P6_3/mmc", "property": "orbital make-up of the electronic states", "method": {"name": "r²SCAN, with Löwdin's projections of the states", "program": "our DFT code", "known_error": "In our tests on 61 crystals, our DFT code and VASP agreed within 0.05 eV on a centre and 1 point on a share nine times in ten, but another choice of orbitals often changes a share by 10 to 60% of itself, and typically moves a centre by 0.1 eV, or by 0.3 for an early metal's d and 0.7 for a metal's p."}, "notes": ["Our DFT code projects the states on free atoms' orbitals, made orthogonal by Löwdin's method, and our own script averages over energy, so counts and shares are approximate.", "A shell's centre is the mean energy of the middle 80% of its filled states, over all its element's atoms, and its marks are the means around their 10% and 90% points. Its count includes its share of the bonds, so a formally empty shell has one too.", "Energies are from the Fermi level, and states are counted down to −17 eV. A shell may have gaps between its marks, so its centre is a mean and needn't be a level. Weight in a distant band can pull a mark far out, and the centre too.", "Densities of states are of both spins, and are converged to about 5%, except beside narrow peaks and in dips. Those at the Fermi level are averaged over about 0.1 eV, so beside a steep edge they take in its tail.", "The rest of the states lies in shells that aren't named, such as most elements' outer s, or in no orbital, as between the atoms. Most metals' empty p shells aren't projected on, so their neighbours' counts and shares take in part of that weight.", "The empty d shells of Sr and Ca are projected on for the shares, and not for the counts.", "The d shells of Sr and Ca are wide enough to take in part of the neighbours' states, so their weight at the Fermi level can be too high.", "These states are calculated without spin–orbit coupling, which would split Sn 5p."], "structure": {"cell": {"a": 5.464, "c": 7.738}, "sites": [["Sr", "2a", 0, 0, 0], ["Ca", "2c", "1/3", "2/3", 0.25], ["Sn", "2d", "1/3", "2/3", 0.75]], "relaxed_in": "r²SCAN", "starting_structure": "a calculated one from the Open Quantum Materials Database"}, "values": {"filled_shells": {"Sn 5s": {"electrons_per_atom": 1.7, "centre_eV": -7.06, "lower_mark_eV": -7.4, "upper_mark_eV": -6.0}, "Sn 5p": {"electrons_per_atom": 4.5, "centre_eV": -1.62, "lower_mark_eV": -2.8, "upper_mark_eV": -0.9}}, "states_at_the_fermi_level_per_eV_per_atom": 0.083, "mean_states_per_eV_per_atom_in_ranges_from_the_fermi_level": {"−1.5 to 0 eV": 0.61, "−0.3 to 0 eV": 0.054, "0 to 0.3 eV": 0.12, "0 to 1.5 eV": 0.68}, "shares_at_the_fermi_level_percent": {"Sr 4d": 50, "Ca 3d": 18, "Sn 5p": 17, "the rest": 14}, "states_at_the_fermi_level_per_eV_per_atom_of_its_element": {"Sr 4d": 0.13, "Ca 3d": 0.045, "Sn 5s": 0.001, "Sn 5p": 0.043}}, "ground_state": {"method": "r²SCAN", "program": "our DFT code", "energy_above_hull_meV_per_atom": 66, "magnetic_order": "none"}, "notes_on_the_results": {"notes": ["Within 1.5 eV of the Fermi level the density of states, per eV and atom and averaged over about 0.1 eV, is highest (1.66) at −1.05 eV. It stays above half of that from −1.78 to −0.88 eV, which reaches beyond those 1.5 eV. Within 1.5 eV of the Fermi level it is lowest (0.047) at −0.20 eV.", "The remaining notes are on the crystal's structure and ground state.", "The crystal lies 66 meV per atom above another structure of this formula, a measured one (COD 1528699) in space group Pnma."]}, "run_times": {"this_property": ["Our DFT code, r²SCAN single point with density of states, 2 runs (6 atoms, 320 k-points, 1,764-point k-mesh for the density of states): 39 to 40 s each on 4 vCPUs (Intel Xeon).", "Of these, the runs added for the analysis of the shells (methods run: r²SCAN) used 2.6 vCPU-minutes.", "Of these, the runs added for the analysis of the Fermi level (methods run: r²SCAN) used 2.7 vCPU-minutes.", "A calculation may also rest on runs that weren't added for it."]}}